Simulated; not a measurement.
{"material": "NiAl(110) on Al₂O₃(100) (β-gallia structure)", "family": "metal films on oxides and halides", "design": {"metal": "NiAl(110)", "substrate": "theta-Al2O3(100)"}, "interface": "NiAl(110) on Al₂O₃(100) (β-gallia structure)", "metal_structure": "caesium chloride", "model": "A clean film on a clean face, at 0 K. It is strained to a common cell with at least six of its atoms to a layer, and never to a smaller one or a multiple of that, even where the two lattices match, so it usually meets the face at many different sites. The work of adhesion is the work to part them, or twice the metal's surface energy if that is less. The contact angle follows from it by the Young–Dupré equation.", "method": "r²SCAN+rVV10 with PAW at 450 eV, in the DFT code. The learned potential PET-MAD searched for the face's reconstruction and the film's placing, and DFT relaxed the lowest that it found, with the ceramic's lower half held and the film's outer layers rigid. There is no dipole correction. Each material's crystal and surface energy, and an insulator's band edges, were calculated once beforehand, and aren't among this design's timed runs.", "check_against_measurements": {"summary": "The work of adhesion was compared with published wetting, mostly read at second hand (Harding 1970, Ogino 1973, Li 1992, Gladkikh 2015, and others). Nearly all is of liquid drops, whose works were divided by 0.78, the median ratio of the liquids' measured tensions to the calculated surface energies. On 46 pairs, changes were 0.73 J/m² off, against 0.84 for predicting none, but changes of substrate alone were no better than predicting none, and Fe, Co and Ni on silica came out about 1 J/m² too low. So the least change is supported only for a change of metal. A single contact angle, fitted to all pairs, does better, at 0.60. Pairs that reacted in the laboratory were left out, though some are allowed here, such as Ti on MgO. The angle was not scored, and the height and the barrier are unchecked. Three pairs that were found later, on Y₂O₃ and BaTiO₃, were missed by 0.4 to 0.6 J/m², and leave those figures nearly as they are. Only 16 of the listed crystals were compared, so the rest are unchecked, as are films of Sb, Bi and compounds.", "properties": {"work of adhesion": {"bar": "missed, with an error in a change of 0.73 J/m² where at most 0.45 was allowed, and 73% of signs right where 80% were needed", "least_change_taken_as_resolved": "0.8 J/m²"}}, "failed": {"a work of adhesion's change between two substrates": "an error in a change of 0.68 J/m², against a bar of 0.45 and 0.60 for predicting no change"}}, "known_limit": "The work to part is the strained film's, while the metal's surface energy is the unstrained one. The contact angle, the cap on the work of adhesion and any interface energy therefore mix the two, and may be biased where the strain changes the film's area by over 5%, as it does in this cell. The size of that bias wasn't calculated.", "warnings": ["The film is perfectly ordered, and none of its elements is let gather at a face. Its contact angle is only formal."], "work_of_adhesion_J_per_m2": 0.51, "work_to_part_J_per_m2": 0.51, "work_to_part_before_sides_relax_J_per_m2": 0.99, "work_to_part_by_PET_MAD_J_per_m2": 0.15, "given_back_as_sides_relax_J_per_m2": {"film": 0.14, "ceramic": 0.35}, "contact_angle_degrees": 138, "metal_surface_energy_J_per_m2": 2.0, "ceramic_surface_energy_mean_of_both_faces_J_per_m2": 1.01, "first_layer_above_highest_ceramic_atom_angstrom": 2.41, "first_layer_to_nearest_ceramic_atom": {"Al–O": {"least_angstrom": 2.09, "mean_angstrom": 2.44, "film_atoms": 6, "film_atoms_near_the_least": 4, "near_means_within_angstrom": 0.35}, "Al–Al": {"least_angstrom": 3.0, "mean_angstrom": 3.09, "film_atoms": 6, "film_atoms_near_the_least": 6, "near_means_within_angstrom": 0.35}, "Ni–O": {"least_angstrom": 3.17, "mean_angstrom": 3.31, "film_atoms": 6, "film_atoms_near_the_least": 6, "near_means_within_angstrom": 0.35}, "Ni–Al": {"least_angstrom": 2.67, "mean_angstrom": 3.34, "film_atoms": 6, "film_atoms_near_the_least": 3, "near_means_within_angstrom": 0.35}}, "in_the_top_angstrom_of_a_cell_of_the_bare_face": "2 O and 2 Al", "area_angstrom2": 65.2, "film_principal_strains": [-0.018, -0.0415], "angle_as_laid_between_film_shortest_in_plane_bond_and_face_shortest_repeat_degrees": 35.9, "k_mesh": [5, 2, 1], "electron_barrier_with_HSE06_edges_eV": 2.49, "ceramic_HSE06_gap_on_its_mesh_eV": 6.62, "barrier_range_over_the_middle_atoms_eV": 0.37, "barrier_definition": "The bulk's HSE06 conduction edge, lined up on the electrostatic potential at the slab's middle atoms, less the slab's r²SCAN+rVV10 Fermi level. The range is the span of those atoms' line-ups. That span is between single sites of a thin, relaxed slab, and isn't the mean's error. In 173 test designs the innermost atoms alone moved the mean by at most about 0.25 eV.", "bulk_HSE06_and_r2SCAN_edges_seconds_on_16_CPUs": 48, "crystals": ["Al₂O₃ is indexed in C2/m, with a = 11.780 Å, b = 2.905 Å, c = 5.611 Å, β = 104.1°, as DFT relaxed it. It started from the Crystallography Open Database's entry 1200005, which PET-MAD relaxed first.", "NiAl is indexed in Pm-3m, with a = 2.857 Å, as DFT relaxed it. It started from the Crystallography Open Database's entry 9008802, which PET-MAD relaxed first."], "structure_relaxed_by_PET_MAD": {"cell_angstrom": [[0.0, 5.611, 0.0], [-11.619, 0.0, 0.0], [0.0, 0.0, 29.354]], "elements": ["O", "O", "O", "O", "O", "O", "O", "O", "Al", "Al", "Al", "Al", "Al", "Al", "Al", "Al", "O", "O", "O", "O", "O", "O", "O", "O", "Al", "Al", "Al", "Al", "Al", "Al", "Al", "Al", "O", "O", "O", "O", "O", "O", "O", "O", "O", "O", "O", "O", "O", "O", "O", "O", "Al", "Al", "Al", "Al", "Al", "Al", "Al", "Al", "O", "O", "O", "O", "O", "O", "O", "O", "Al", "Al", "Al", "Al", "Al", "Al", "Al", "Al", "O", "O", "O", "O", "O", "O", "O", "O", "Al", "Al", "Al", "Al", "Al", "Al", "Ni", "Ni", "Ni", "Ni", "Ni", "Ni", "Al", "Al", "Al", "Al", "Al", "Al", "Ni", "Ni", "Ni", "Ni", "Ni", "Ni", "Al", "Al", "Al", "Al", "Al", "Al", "Ni", "Ni", "Ni", "Ni", "Ni", "Ni", "Al", "Al", "Al", "Al", "Al", "Al", "Ni", "Ni", "Ni", "Ni", "Ni", "Ni"], "positions_angstrom": [[-8.714, 2.686, 5.5], [-5.81, 2.686, 5.5], [-2.905, 2.686, 5.5], [0.0, 2.686, 5.5], [-8.714, 0.238, 5.529], [-5.81, 0.238, 5.529], [-2.905, 0.238, 5.529], [0.0, 0.238, 5.529], [-7.262, 1.467, 5.748], [-4.357, 1.467, 5.748], [-1.452, 1.467, 5.748], [-10.167, 1.467, 5.748], [-8.715, 4.261, 6.349], [-5.81, 4.261, 6.349], [-2.905, 4.261, 6.349], [-0.0, 4.261, 6.349], [-7.262, 4.24, 7.364], [-4.357, 4.24, 7.364], [-1.453, 4.24, 7.364], [-10.167, 4.24, 7.364], [-7.262, 1.496, 7.562], [-4.357, 1.496, 7.562], [-1.453, 1.496, 7.562], [-10.167, 1.496, 7.562], [-8.715, 1.459, 8.522], [-5.81, 1.459, 8.522], [-2.905, 1.459, 8.522], [-0.0, 1.459, 8.522], [-7.262, 4.338, 9.262], [-4.357, 4.338, 9.262], [-1.452, 4.338, 9.262], [-10.167, 4.338, 9.262], [-8.714, 5.516, 9.298], [-5.81, 5.516, 9.298], [-2.905, 5.516, 9.298], [0.0, 5.516, 9.298], [-8.714, 2.982, 9.436], [-5.81, 2.982, 9.436], [-2.905, 2.982, 9.436], [0.0, 2.982, 9.436], [-7.293, 4.154, 11.188], [-4.322, 4.155, 11.19], [-1.421, 4.174, 11.244], [-10.197, 4.174, 11.241], [-7.294, 1.647, 11.3], [-4.322, 1.646, 11.302], [-1.419, 1.635, 11.382], [-10.198, 1.636, 11.378], [-8.732, 2.818, 11.357], [-5.808, 2.803, 11.326], [-2.885, 2.818, 11.359], [0.001, 2.828, 11.381], [-7.301, 0.084, 12.069], [-4.31, 0.084, 12.074], [-1.412, 0.083, 12.201], [-10.203, 0.084, 12.194], [-8.728, 0.051, 13.124], [-5.807, 0.052, 12.959], [-2.886, 0.053, 13.133], [0.004, 0.053, 13.289], [-8.74, 2.917, 13.257], [-5.807, 2.916, 13.164], [-2.874, 2.916, 13.26], [0.004, 2.916, 13.372], [-7.238, 2.893, 14.165], [-4.378, 2.892, 14.167], [-1.476, 2.888, 14.304], [-10.136, 2.888, 14.304], [-8.575, 0.08, 14.983], [-5.808, 0.078, 14.757], [-3.042, 0.078, 15.0], [0.003, 0.08, 15.237], [-7.193, 1.321, 14.953], [-4.425, 1.321, 14.957], [-1.54, 1.354, 15.249], [-10.066, 1.35, 15.242], [-7.189, 4.451, 14.984], [-4.428, 4.45, 14.986], [-1.544, 4.412, 15.272], [-10.059, 4.41, 15.275], [-13.459, 4.282, 17.338], [-9.75, 4.28, 17.333], [-17.415, 4.285, 17.71], [-13.462, 7.098, 17.351], [-9.746, 7.098, 17.358], [-17.414, 7.096, 17.717], [-15.404, 5.689, 17.791], [-11.604, 5.69, 17.895], [-7.805, 5.689, 17.794], [-15.421, 2.886, 17.86], [-11.604, 2.883, 17.963], [-7.788, 2.885, 17.86], [-15.462, 4.293, 19.782], [-11.603, 4.294, 19.836], [-7.744, 4.293, 19.783], [-15.462, 7.088, 19.782], [-11.603, 7.087, 19.837], [-7.744, 7.088, 19.782], [-13.527, 5.691, 19.751], [-9.679, 5.69, 19.751], [-17.412, 5.689, 19.81], [-13.532, 2.885, 19.771], [-9.675, 2.885, 19.772], [-17.412, 2.884, 19.82], [-13.538, 4.287, 21.834], [-9.665, 4.287, 21.834], [-17.411, 4.287, 21.834], [-13.538, 7.093, 21.834], [-9.665, 7.093, 21.834], [-17.411, 7.093, 21.834], [-15.475, 5.69, 21.834], [-11.602, 5.69, 21.834], [-7.728, 5.69, 21.834], [-15.475, 2.885, 21.834], [-11.602, 2.885, 21.834], [-7.728, 2.885, 21.834], [-15.475, 4.287, 23.854], [-11.602, 4.287, 23.854], [-7.728, 4.287, 23.854], [-15.475, 7.093, 23.854], [-11.602, 7.093, 23.854], [-7.728, 7.093, 23.854], [-13.538, 5.69, 23.854], [-9.665, 5.69, 23.854], [-17.411, 5.69, 23.854], [-13.538, 2.885, 23.854], [-9.665, 2.885, 23.854], [-17.411, 2.885, 23.854]]}, "structure_relaxed_by_DFT": {"cell_angstrom": [[0.0, 5.611, 0.0], [-11.619, 0.0, 0.0], [0.0, 0.0, 29.354]], "elements": ["O", "O", "O", "O", "O", "O", "O", "O", "Al", "Al", "Al", "Al", "Al", "Al", "Al", "Al", "O", "O", "O", "O", "O", "O", "O", "O", "Al", "Al", "Al", "Al", "Al", "Al", "Al", "Al", "O", "O", "O", "O", "O", "O", "O", "O", "O", "O", "O", "O", "O", "O", "O", "O", "Al", "Al", "Al", "Al", "Al", "Al", "Al", "Al", "O", "O", "O", "O", "O", "O", "O", "O", "Al", "Al", "Al", "Al", "Al", "Al", "Al", "Al", "O", "O", "O", "O", "O", "O", "O", "O", "Al", "Al", "Al", "Al", "Al", "Al", "Ni", "Ni", "Ni", "Ni", "Ni", "Ni", "Al", "Al", "Al", "Al", "Al", "Al", "Ni", "Ni", "Ni", "Ni", "Ni", "Ni", "Al", "Al", "Al", "Al", "Al", "Al", "Ni", "Ni", "Ni", "Ni", "Ni", "Ni", "Al", "Al", "Al", "Al", "Al", "Al", "Ni", "Ni", "Ni", "Ni", "Ni", "Ni"], "positions_angstrom": [[-8.714, 2.686, 5.5], [-5.81, 2.686, 5.5], [-2.905, 2.686, 5.5], [0.0, 2.686, 5.5], [-8.714, 0.238, 5.529], [-5.81, 0.238, 5.529], [-2.905, 0.238, 5.529], [0.0, 0.238, 5.529], [-7.262, 1.467, 5.748], [-4.357, 1.467, 5.748], [-1.452, 1.467, 5.748], [-10.167, 1.467, 5.748], [-8.715, 4.261, 6.349], [-5.81, 4.261, 6.349], [-2.905, 4.261, 6.349], [-0.0, 4.261, 6.349], [-7.262, 4.24, 7.364], [-4.357, 4.24, 7.364], [-1.453, 4.24, 7.364], [-10.167, 4.24, 7.364], [-7.262, 1.496, 7.562], [-4.357, 1.496, 7.562], [-1.453, 1.496, 7.562], [-10.167, 1.496, 7.562], [-8.715, 1.459, 8.522], [-5.81, 1.459, 8.522], [-2.905, 1.459, 8.522], [-0.0, 1.459, 8.522], [-7.262, 4.338, 9.262], [-4.357, 4.338, 9.262], [-1.452, 4.338, 9.262], [-10.167, 4.338, 9.262], [-8.714, 5.516, 9.298], [-5.81, 5.516, 9.298], [-2.905, 5.516, 9.298], [0.0, 5.516, 9.298], [-8.714, 2.982, 9.436], [-5.81, 2.982, 9.436], [-2.905, 2.982, 9.436], [0.0, 2.982, 9.436], [-7.29, 4.154, 11.174], [-4.328, 4.155, 11.175], [-1.424, 4.173, 11.226], [-10.196, 4.172, 11.225], [-7.29, 1.642, 11.277], [-4.327, 1.641, 11.278], [-1.422, 1.632, 11.358], [-10.197, 1.632, 11.356], [-8.73, 2.813, 11.365], [-5.809, 2.799, 11.334], [-2.889, 2.813, 11.365], [0.0, 2.824, 11.392], [-7.297, 0.085, 12.064], [-4.32, 0.085, 12.066], [-1.414, 0.084, 12.188], [-10.205, 0.084, 12.186], [-8.727, 0.052, 13.098], [-5.809, 0.054, 12.953], [-2.891, 0.052, 13.102], [0.001, 0.053, 13.266], [-8.739, 2.914, 13.234], [-5.808, 2.914, 13.154], [-2.879, 2.914, 13.237], [0.001, 2.914, 13.34], [-7.241, 2.895, 14.161], [-4.377, 2.894, 14.163], [-1.48, 2.89, 14.283], [-10.137, 2.889, 14.282], [-8.582, 0.081, 14.94], [-5.81, 0.08, 14.758], [-3.036, 0.08, 14.947], [0.005, 0.082, 15.218], [-7.201, 1.319, 14.935], [-4.418, 1.319, 14.938], [-1.548, 1.349, 15.217], [-10.066, 1.348, 15.214], [-7.199, 4.456, 14.965], [-4.42, 4.456, 14.969], [-1.552, 4.417, 15.245], [-10.061, 4.417, 15.243], [-13.464, 4.287, 17.313], [-9.753, 4.287, 17.318], [-17.414, 4.281, 17.703], [-13.467, 7.092, 17.328], [-9.749, 7.092, 17.336], [-17.415, 7.099, 17.705], [-15.41, 5.69, 17.82], [-11.61, 5.691, 17.885], [-7.802, 5.69, 17.817], [-15.416, 2.884, 17.87], [-11.609, 2.883, 17.95], [-7.796, 2.884, 17.867], [-15.466, 4.292, 19.774], [-11.606, 4.294, 19.814], [-7.745, 4.292, 19.773], [-15.466, 7.088, 19.776], [-11.606, 7.085, 19.816], [-7.745, 7.088, 19.774], [-13.532, 5.69, 19.756], [-9.679, 5.69, 19.753], [-17.415, 5.69, 19.779], [-13.536, 2.884, 19.76], [-9.675, 2.884, 19.758], [-17.415, 2.884, 19.799], [-13.541, 4.287, 21.817], [-9.668, 4.287, 21.817], [-17.414, 4.287, 21.817], [-13.541, 7.092, 21.817], [-9.668, 7.092, 21.817], [-17.414, 7.092, 21.817], [-15.478, 5.69, 21.817], [-11.605, 5.69, 21.817], [-7.732, 5.69, 21.817], [-15.478, 2.884, 21.817], [-11.605, 2.884, 21.817], [-7.732, 2.884, 21.817], [-15.478, 4.287, 23.837], [-11.605, 4.287, 23.837], [-7.732, 4.287, 23.837], [-15.478, 7.092, 23.837], [-11.605, 7.092, 23.837], [-7.732, 7.092, 23.837], [-13.541, 5.69, 23.837], [-9.668, 5.69, 23.837], [-17.414, 5.69, 23.837], [-13.541, 2.884, 23.837], [-9.668, 2.884, 23.837], [-17.414, 2.884, 23.837]]}, "run_times": ["search of a film's placings with PET-MAD (128 atoms): 106 s on 16 vCPUs (AMD EPYC).", "r²SCAN+rVV10 relaxation of a slab, 5 runs (48 to 128 atoms): 50 to 622 s each on 16 vCPUs (AMD EPYC, Intel Xeon).", "r²SCAN+rVV10 levels of a slab (128 atoms): 57 s on 16 vCPUs (AMD EPYC)."]}